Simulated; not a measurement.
{"formula": "AgVO2(SeO3)", "space_group": "Pbcm", "property": "effective masses", "method": {"name": "r²SCAN without spin–orbit coupling or phonons, as the bare bands' conductivity masses, averaged over each edge's carriers at 300 K", "program": "The DFT code and BoltzTraP2 26.3.1"}, "notes": ["A carrier's mass is the harmonic mean over directions.", "The distance to the next band is the least at one k-point, among the states within 0.1 eV of the edge.", "Values are capped at 50 mₑ. A heavier mass is only rough, and the interpolation's noise can make it far too light.", "Coordinates of k are in the reciprocal axes of the conventional cell.", "The remaining notes are on the crystal's structure and ground state.", "r²SCAN puts Cu's and Ag's filled d levels too high, so such a compound's gap is typically 0.8 to 1.5 eV too narrow, and can close."], "caution": "Some of these results are doubtful; see the notes after them.", "structure": {"cell": {"a": 4.145, "b": 20.187, "c": 5.22}, "sites": [["Ag", "4d", 0.1274, 0.0171, 0.25], ["V", "4d", 0.0517, 0.6927, 0.25], ["Se", "4d", 0.3077, 0.3791, 0.25], ["O", "4c", 0.0403, 0.25, 0], ["O", "4d", 0.3882, 0.4607, 0.25], ["O", "4d", 0.4358, 0.6876, 0.25], ["O", "8e", 0.0384, 0.1196, 0.0046]], "relaxed_in": "r²SCAN", "starting_structure": "a calculated one from the Materials Project"}, "values": {"electron_mass_mₑ": 1.1, "electron_masses_by_direction_mₑ": {"along c": 0.4, "along b": 6.4, "along a": "over 50"}, "electron_density_of_states_mass_mₑ": 4.5, "effective_density_of_conduction_states_at_300_K_per_cm3": 2.4e+20, "conduction_bottom_at": "Γ", "distance_to_the_next_conduction_band_eV": 0.0, "hole_mass_mₑ": 3.0, "hole_masses_by_direction_mₑ": {"along a": 1.1, "along c": 14, "along b": 35}, "hole_density_of_states_mass_mₑ": 7.3, "effective_density_of_valence_states_at_300_K_per_cm3": 5e+20, "valence_top_at": "near k = (0, 0, 0.16)", "distance_to_the_next_valence_band_eV": 0.0}, "ground_state": {"method": "r²SCAN", "program": "dft", "energy_above_hull_meV_per_atom": 0, "magnetic_order": "none"}, "notes_on_the_results": {"notes": ["Electrons, whose edge lies at Γ: 0.40 mₑ along c, 6.40 along b and 160 along a, with a harmonic mean of 1.14. Their density-of-states mass, with all bands and valleys, is 4.49 mₑ. At the edge's own wavevector, the next band lies 0.05 eV higher. Among the states within 0.1 eV of the edge, that vertical distance falls to zero.", "The valence band comes within 0.02 eV of its top at Γ too.", "The gap of these bands, 0.75 eV, is well under HSE06's with spin–orbit coupling, 1.79, so their edges may be other states than the real ones, or have other shapes."], "on_the_method": {"known_error": "We have no test on bands as narrow as its holes', whose masses depend strongly on the functional, and whose real carriers often hop as small polarons."}}, "run_times": {"this_property": ["r²SCAN single point with band energies, 5 runs (32 atoms, 48 k-points): from 14 s (bands at 36 k-points) to 2.3 min (bands at 320 k-points) on 16 vCPUs, summing to 5.7 min.", "r²SCAN single point with band energies (32 atoms, 48 k-points, bands at 1 k-point): 31 s on 4 vCPUs (AMD EPYC).", "BoltzTraP2, band interpolation and Boltzmann transport (32 atoms, 10 bands, 398 irreducible k-points): 6 s on 4 vCPUs (AMD EPYC).", "Together these used 94 vCPU-minutes."]}}